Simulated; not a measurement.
{"formula": "LaMg2Ga2", "space_group": "I4/mmm", "property": "plasma frequency and Fermi velocity", "method": {"name": "r²SCAN", "program": "The DFT code and BoltzTraP2 26.3.1", "known_error": "In our tests on 28 metals, its plasma frequencies missed the measured ones by 13% in the median and were mostly too high, most of all in the magnets Fe and FeSn, at 1.7 and 2.6 times the measured."}, "notes": ["BoltzTraP2 interpolated the bands from 180 irreducible k-points. The sums over the Fermi surface are at 300 K, without spin–orbit coupling. The plasma frequency is Drude's, unscreened. All electrons are taken to have one mean free path λ, which isn't calculated. Correlations that make electrons heavier are left out."], "values": {"plasma_frequency_eV": 3.74, "rms_fermi_velocity_1e5_m_per_s": 6.2, "resistivity_times_mean_free_path_1e-16_ohm_m2": 23.4, "lowest_plasma_frequency_eV": 3.15, "highest_plasma_frequency_eV": 4.01, "resistivity_times_mean_free_path_along_best_axis_1e-16_ohm_m2": 22.3, "resistivity_times_mean_free_path_along_worst_axis_1e-16_ohm_m2": 26.1}, "structure": {"cell": {"a": 4.431, "c": 11.662}, "sites": [["La", "2a", 0, 0, 0], ["Mg", "4d", 0, 0.5, 0.25], ["Ga", "4e", 0, 0, 0.394]], "relaxed_in": "r²SCAN", "starting_structure": "a calculated one from the Open Quantum Materials Database"}, "ground_state": {"method": "r²SCAN", "program": "dft", "energy_above_hull_meV_per_atom": 0, "magnetic_order": "none"}, "notes_on_the_results": {"notes": ["The plasma frequency is 4.01 eV in the ab plane and 3.15 along c, with a root mean square of 3.74. On their own k-mesh, these sums have 0.32 states per eV and atom at the Fermi level.", "The resistivity times λ is 22.3 × 10⁻¹⁶ Ω m² in the ab plane and 26.1 along c, with a harmonic mean of 23.4."]}, "run_times": {"this_property": ["r²SCAN single point with band energies, 3 runs (5 atoms, 400 k-points): from 10 s (bands at 87 k-points) to 18 s (bands at 320 k-points) on 4 vCPUs (AMD EPYC), summing to 38 s.", "BoltzTraP2, band interpolation and Boltzmann transport, 2 runs (5 atoms, 4 bands): 8 s (87 irreducible k-points) and 8 s (180 irreducible k-points) on 4 vCPUs (AMD EPYC).", "Together these used 3.6 vCPU-minutes."]}}